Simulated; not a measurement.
{"formula": "LaPd4Zn8", "space_group": "I4/mmm", "property": "plasma frequency and Fermi velocity", "method": {"name": "r²SCAN", "program": "The DFT code and BoltzTraP2 26.3.1", "known_error": "In our tests on 28 metals, its plasma frequencies missed the measured ones by 13% in the median and were mostly too high, most of all in the magnets Fe and FeSn, at 1.7 and 2.6 times the measured."}, "notes": ["BoltzTraP2 interpolated the bands from 1765 irreducible k-points. The sums over the Fermi surface are at 300 K, without spin–orbit coupling. The plasma frequency is Drude's, unscreened. All electrons are taken to have one mean free path λ, which isn't calculated. Correlations that make electrons heavier are left out."], "values": {"plasma_frequency_eV": 4.81, "rms_fermi_velocity_1e5_m_per_s": 5.61, "resistivity_times_mean_free_path_1e-16_ohm_m2": 12.9, "lowest_plasma_frequency_eV": 3.36, "highest_plasma_frequency_eV": 5.39, "resistivity_times_mean_free_path_along_best_axis_1e-16_ohm_m2": 10.7, "resistivity_times_mean_free_path_along_worst_axis_1e-16_ohm_m2": 22.6}, "structure": {"cell": {"a": 8.802, "c": 5.418}, "sites": [["La", "2a", 0, 0, 0], ["Pd", "8f", 0.25, 0.25, 0.25], ["Zn", "8i", 0.3527, 0, 0], ["Zn", "8j", 0.276, 0.5, 0]], "relaxed_in": "r²SCAN", "starting_structure": "a calculated one from the Alexandria database"}, "ground_state": {"method": "r²SCAN", "program": "dft", "energy_above_hull_meV_per_atom": 67, "magnetic_order": "none"}, "notes_on_the_results": {"notes": ["The plasma frequency is 5.39 eV in the ab plane and 3.36 along c, with a root mean square of 4.81. On their own k-mesh, these sums have 0.45 states per eV and atom at the Fermi level.", "The resistivity times λ is 10.7 × 10⁻¹⁶ Ω m² in the ab plane and 22.6 along c, with a harmonic mean of 12.9."]}, "run_times": {"this_property": ["r²SCAN single point with band energies (13 atoms, 256 k-points, bands at 46 k-points): 23 s on 4 vCPUs (Intel Xeon).", "r²SCAN single point with band energies, 9 runs (13 atoms, 256 k-points): from 9 s (bands at 265 k-points) to 35 s (bands at 883 k-points) on 16 vCPUs, summing to 3.7 min.", "BoltzTraP2, band interpolation and Boltzmann transport, 5 runs (13 atoms, 5 bands): from 5 s (46 irreducible k-points) to 24 s (1,765 irreducible k-points) on 4 vCPUs (Intel Xeon), summing to 50 s.", "Together these used 64 vCPU-minutes."]}}